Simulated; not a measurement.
{"material": "amorphous SiO₂/largely crystalline HfO₂ with an oxide layer of Tm, at 3.6×10¹⁴ cations/cm²", "family": "thinner and thicker dipole layers between amorphous silica and largely crystalline hafnia", "design": {"dopant": "Tm", "codopant": null, "share": 50, "cations": 4}, "added_cations_1e14_per_cm2": {"Tm": 3.63}, "method": "Learned potentials made this structure. NEP89 quenched the two films, and PET-MAD relaxed them, and then, with every mass set to 25 u, melted the middle of the stack at 5000 K, held it at 3200 K for 4.5 ps, cooled it to 1400 K in 9 ps and then to 100 K, and relaxed it. r²SCAN in our DFT code at 500 eV (PAW, Γ point, dipole correction) then relaxed it for up to 12 steps, towards 0.12 eV/Å. Atoms tagged 0 stayed where the potentials put them, and those tagged 2 moved as one body. The undoped stacks' and crystalline oxides' values were calculated beforehand in our DFT code, with the same PAW files. A threshold shift is the vacuum step of a blank, which is the same stack with a layer of HfO₂, less this stack's. The learned potential is poor for open 4f shells, so it melted Lu in place of Tm, and only the DFT relaxation tells the two apart. There Tm is trivalent, with its 4f electrons held in the core, so their levels are left out of the gap. The blank's layer has as many cations as this one. What HSE06 adds to the blank is taken from a blank with eight. No cell was tested for whether bonds still join the silica to the hafnia.", "check_against_measurements": "At this dose the method failed its check. With La, Al and Y, mean shifts from the blank were 0.165 V off, where predicting no shift gives 0.166, though the three came out in the measured order. From the stack with no layer, which wasn't the check's zero, they were 0.05 V off. The measured values were interpolated or scaled from other doses, and the other elements and quantities are unchecked at this one. No measured shift was compared for Tm.", "limits": "There is no silicon channel, gate metal or fixed charge, and the layer was put at the interface by hand. The potentials have no explicit long-range electrostatics. PET-MAD's energies favour large dipoles more than r²SCAN's do, so it probably exaggerates differences between layers. The slab's free faces can set its gap. The melt's height is fixed by an assumed volume for each oxide, which the added thickness mostly repeats.", "note": "This is one small glass. Its step scatters from glass to glass by 0.6 to 1.2 V, depending on the layer, so only the mean of many is a prediction. A state's shares are as our DFT code divides it among the atoms, and another division would give other shares.", "caution": "Some of these results are doubtful; see the notes after them.", "zero_of_the_shifts": "The blank only adds HfO₂ to HfO₂, which should shift nothing, yet its vacuum step lies 0.21 ± 0.05 V from that of the stack with no layer, for an unknown cause. So the zero of these shifts is unsure by about that much, and those from the blank were mostly more negative than the measured ones. This layer's mean shift is negative from the blank and positive from the stack with no layer, so the calculation doesn't show which way it moves a threshold.", "threshold_shift_of_all_cells_V": {"mean": -0.012, "standard_error": 0.068, "cells": 128, "mean_from_the_stack_with_no_layer": 0.201}, "r2SCAN": {"vacuum_step_hafnia_less_silica_eV": -1.119, "slab_gap_eV": 4.135, "highest_filled_state_shares": {"Si": 0.0, "O": 0.95, "Hf": 0.05, "Tm": 0.0}, "lowest_empty_state_shares": {"Si": 0.0, "O": 0.46, "Hf": 0.53, "Tm": 0.01}, "threshold_shift_V": -0.82, "largest_force_left_eV_per_angstrom": 0.038, "dopants": {"Tm": {"effective_coordination_number": 4.89, "oxygen_bond_angstrom": 2.183, "share_of_its_oxygens_on_Si": 0.41, "share_of_its_oxygens_on_Hf": 0.71}}, "Si_O_Si_bridges": 43, "oxygens_on_one_Si": 9, "O_O_bonds": 0}, "structure_from_the_learned_potentials": {"cell_angstrom": [10.5, 10.5, 28.0], "elements": "Si O O Si O O O O O O O O O O Si O O O O Si O Si O Si O O O Si O O Si O Si Si O O O O O Si O O Si Si Si Si Si O O O O O O Si Si O O O Si Si Si Si O O O O O O Si Si O O O O O Hf O O Hf Hf O O O Hf Hf O Hf O Hf O O Hf O O O O O O O O O O Hf Hf O Hf O Hf Hf Hf O O Hf O O O O O O O O Hf O O O O O O Hf O O Hf O Hf Hf O Hf O Hf Hf Hf O O O Tm O O O Tm O O O Tm Tm", "tags": "0110000011001011011111110101001001100110111010111110011011000011000001101222211212122212221112222212212111211111211122111211212112221111222121221111111111", "positions_angstrom": [[5.218, 5.362, 8.05], [1.85, 6.507, 11.428], [8.002, 4.576, 9.809], [4.324, 3.213, 6.161], [1.137, 1.319, 5.977], [6.629, 0.207, 6.179], [0.399, 10.289, 8.131], [4.559, 6.758, 7.491], [10.435, 3.603, 9.505], [3.218, 4.231, 15.019], [2.836, 3.386, 5.519], [2.194, 7.564, 6.707], [0.732, 8.428, 10.158], [7.838, 1.337, 8.296], [1.489, 3.077, 9.476], [9.999, 6.142, 10.194], [4.456, 1.588, 6.29], [8.932, 9.578, 9.457], [6.566, 5.508, 11.969], [7.933, 0.957, 12.096], [5.512, 5.44, 9.606], [4.465, 9.73, 9.448], [1.785, 1.814, 10.478], [5.414, 2.571, 12.338], [0.028, 6.51, 5.558], [8.736, 1.573, 10.785], [10.154, 7.907, 7.712], [0.4, 7.143, 11.119], [5.563, 3.87, 5.285], [4.366, 4.037, 7.584], [1.733, 4.598, 14.375], [4.326, 9.26, 6.338], [7.028, 4.199, 5.987], [9.494, 4.901, 9.234], [10.402, 7.75, 12.527], [3.38, 8.829, 8.703], [7.637, 2.713, 6.195], [3.731, 0.165, 10.463], [5.354, 2.352, 16.998], [1.472, 2.885, 6.255], [3.986, 5.269, 12.006], [5.526, 8.695, 10.148], [6.184, 9.129, 11.567], [0.607, 7.782, 6.389], [2.461, 5.01, 11.593], [0.201, 0.11, 6.51], [8.204, 0.507, 9.654], [5.465, 3.719, 13.491], [8.85, 0.18, 13.088], [1.952, 6.272, 14.392], [2.094, 10.44, 12.553], [1.792, 2.91, 7.847], [9.182, 0.542, 6.198], [5.282, 5.238, 12.966], [6.575, 4.674, 10.563], [9.522, 5.233, 7.608], [5.955, 3.201, 10.911], [3.923, 1.971, 12.209], [10.381, 8.952, 8.944], [7.81, 1.194, 6.695], [5.103, 0.162, 6.731], [3.623, 8.076, 7.277], [2.372, 4.285, 10.143], [7.074, 10.477, 10.91], [5.194, 0.178, 8.339], [0.514, 9.245, 5.674], [6.644, 5.122, 7.282], [0.252, 3.848, 5.782], [9.777, 5.136, 6.021], [2.795, 0.946, 11.52], [1.662, 4.218, 12.77], [8.309, 4.967, 5.299], [0.161, 2.103, 18.903], [5.42, 8.554, 20.89], [5.421, 5.835, 20.706], [1.923, 7.09, 22.288], [1.922, 5.836, 20.706], [3.715, 4.661, 19.083], [8.951, 6.252, 18.558], [5.418, 1.834, 22.279], [3.69, 10.002, 19.079], [3.668, 0.541, 22.644], [3.646, 2.001, 18.82], [7.169, 9.672, 21.176], [0.17, 4.427, 21.194], [1.917, 3.309, 20.897], [3.672, 8.867, 17.406], [7.166, 2.982, 22.714], [8.917, 1.834, 22.282], [8.919, 3.313, 20.901], [3.525, 8.392, 15.074], [3.536, 6.223, 15.689], [7.34, 8.84, 15.281], [7.169, 8.236, 22.71], [1.913, 0.586, 20.693], [8.924, 5.84, 20.712], [8.916, 0.587, 20.693], [1.922, 8.556, 20.89], [0.192, 8.915, 15.124], [0.167, 2.981, 22.715], [5.418, 0.583, 20.692], [7.058, 4.745, 19.033], [3.669, 4.424, 21.186], [3.639, 3.454, 17.311], [0.244, 4.761, 18.952], [5.373, 6.07, 18.592], [3.671, 8.238, 22.709], [1.959, 6.176, 18.672], [7.011, 8.666, 17.28], [0.083, 3.565, 17.177], [8.952, 7.959, 17.203], [7.156, 2.035, 18.864], [5.42, 7.088, 22.289], [0.262, 7.292, 18.746], [3.718, 7.304, 18.858], [8.989, 2.255, 16.977], [7.166, 0.54, 22.649], [3.673, 5.793, 22.661], [5.251, 7.5, 16.828], [7.077, 7.216, 18.707], [5.07, 4.983, 16.885], [3.67, 9.673, 21.172], [1.86, 2.434, 17.067], [5.114, 6.313, 14.158], [7.171, 5.793, 22.666], [2.261, 5.077, 17.065], [8.921, 8.559, 20.898], [10.475, 10.046, 18.729], [8.94, 1.072, 18.667], [5.42, 3.308, 20.895], [0.178, 5.794, 22.669], [1.916, 1.834, 22.281], [8.917, 4.938, 17.084], [5.418, 0.97, 18.537], [0.385, 8.69, 17.169], [7.358, 10.009, 18.802], [0.171, 9.674, 21.174], [0.165, 0.54, 22.649], [8.923, 7.091, 22.294], [1.867, 0.996, 18.564], [7.169, 4.427, 21.191], [2.003, 10.084, 17.108], [3.667, 2.982, 22.71], [0.174, 8.237, 22.708], [5.534, 8.438, 14.292], [0.496, 4.041, 15.224], [5.066, 9.575, 12.614], [6.667, 1.631, 12.808], [1.77, 8.641, 13.739], [2.093, 7.513, 16.974], [7.196, 8.259, 12.459], [5.364, 10.042, 17.069], [7.164, 3.519, 17.296], [8.912, 8.761, 13.797]]}, "structure_after_r2SCAN": {"cell_angstrom": [10.5, 10.5, 28.0], "elements": "Si O O Si O O O O O O O O O O Si O O O O Si O Si O Si O O O Si O O Si O Si Si O O O O O Si O O Si Si Si Si Si O O O O O O Si Si O O O Si Si Si Si O O O O O O Si Si O O O O O Hf O O Hf Hf O O O Hf Hf O Hf O Hf O O Hf O O O O O O O O O O Hf Hf O Hf O Hf Hf Hf O O Hf O O O O O O O O Hf O O O O O O Hf O O Hf O Hf Hf O Hf O Hf Hf Hf O O O Tm O O O Tm O O O Tm Tm", "tags": "0110000011001011011111110101001001100110111010111110011011000011000001101222211212122212221112222212212111211111211122111211212112221111222121221111111111", "positions_angstrom": [[5.218, 5.362, 8.05], [1.954, 6.61, 11.284], [8.062, 4.634, 9.795], [4.324, 3.213, 6.161], [1.137, 1.319, 5.977], [6.629, 0.207, 6.179], [0.399, 10.289, 8.131], [4.559, 6.758, 7.491], [10.512, 3.692, 9.534], [3.253, 4.438, 14.88], [2.836, 3.386, 5.519], [2.194, 7.564, 6.707], [0.783, 8.507, 10.143], [7.838, 1.337, 8.296], [1.557, 3.165, 9.457], [10.052, 6.221, 10.141], [4.456, 1.588, 6.29], [8.93, 9.572, 9.458], [6.659, 5.597, 11.927], [8.016, 1.051, 12.053], [5.55, 5.48, 9.592], [4.451, 9.752, 9.442], [1.859, 1.945, 10.484], [5.509, 2.668, 12.32], [0.028, 6.51, 5.558], [8.822, 1.611, 10.726], [10.154, 7.907, 7.712], [0.471, 7.195, 11.065], [5.563, 3.87, 5.285], [4.366, 4.037, 7.584], [1.787, 4.796, 14.199], [4.326, 9.26, 6.338], [7.028, 4.199, 5.987], [9.545, 4.952, 9.229], [10.457, 7.773, 12.47], [3.38, 8.829, 8.703], [7.637, 2.713, 6.195], [3.719, 0.223, 10.42], [5.367, 2.68, 16.769], [1.472, 2.885, 6.255], [4.08, 5.386, 11.913], [5.536, 8.747, 10.142], [6.213, 9.242, 11.524], [0.607, 7.782, 6.389], [2.572, 5.122, 11.457], [0.201, 0.11, 6.51], [8.244, 0.527, 9.641], [5.525, 3.85, 13.443], [8.94, 0.234, 13.003], [2.018, 6.466, 14.184], [2.125, 10.605, 12.52], [1.792, 2.91, 7.847], [9.182, 0.542, 6.198], [5.354, 5.368, 12.899], [6.642, 4.745, 10.536], [9.522, 5.233, 7.608], [6.039, 3.27, 10.885], [4.029, 2.053, 12.172], [10.381, 8.952, 8.944], [7.81, 1.194, 6.695], [5.103, 0.162, 6.731], [3.623, 8.076, 7.277], [2.494, 4.386, 10.016], [7.104, 10.576, 10.882], [5.194, 0.178, 8.339], [0.514, 9.245, 5.674], [6.644, 5.122, 7.282], [0.252, 3.848, 5.782], [9.777, 5.136, 6.021], [2.865, 1.071, 11.489], [1.745, 4.342, 12.618], [8.309, 4.967, 5.299], [0.174, 2.483, 18.694], [5.446, 8.95, 20.67], [5.447, 6.231, 20.486], [1.949, 7.486, 22.067], [1.948, 6.232, 20.486], [3.733, 5.027, 18.863], [8.977, 6.604, 18.354], [5.444, 2.23, 22.059], [3.715, 10.364, 18.854], [3.694, 0.937, 22.424], [3.664, 2.347, 18.605], [7.195, 10.068, 20.956], [0.196, 4.823, 20.973], [1.943, 3.705, 20.677], [3.696, 9.192, 17.204], [7.192, 3.377, 22.493], [8.943, 2.23, 22.062], [8.946, 3.708, 20.68], [3.547, 8.594, 14.904], [3.56, 6.485, 15.525], [7.394, 9.144, 15.16], [7.195, 8.632, 22.49], [1.939, 0.982, 20.472], [8.95, 6.236, 20.492], [8.942, 0.983, 20.473], [1.948, 8.952, 20.669], [0.233, 9.102, 14.977], [0.194, 3.377, 22.495], [5.444, 0.979, 20.472], [7.095, 5.113, 18.789], [3.696, 4.82, 20.966], [3.65, 3.76, 17.094], [0.257, 5.132, 18.741], [5.406, 6.418, 18.386], [3.697, 8.634, 22.488], [1.982, 6.509, 18.461], [7.045, 9.013, 17.137], [0.105, 3.913, 16.976], [8.981, 8.292, 17.046], [7.174, 2.412, 18.62], [5.447, 7.484, 22.068], [0.299, 7.65, 18.573], [3.753, 7.656, 18.64], [9.013, 2.616, 16.747], [7.192, 0.936, 22.428], [3.699, 6.189, 22.441], [5.314, 7.828, 16.627], [7.098, 7.583, 18.554], [5.073, 5.314, 16.683], [3.697, 10.068, 20.952], [1.87, 2.749, 16.858], [5.173, 6.49, 14.042], [7.197, 6.189, 22.446], [2.246, 5.38, 16.86], [8.947, 8.955, 20.678], [10.502, 10.428, 18.519], [8.96, 1.454, 18.453], [5.446, 3.704, 20.674], [0.204, 6.189, 22.449], [1.942, 2.23, 22.06], [8.96, 5.309, 16.854], [5.44, 1.319, 18.31], [0.419, 9.014, 17.008], [7.371, 10.394, 18.612], [0.198, 10.07, 20.954], [0.191, 0.935, 22.429], [8.949, 7.487, 22.074], [1.879, 1.337, 18.342], [7.196, 4.822, 20.971], [2.029, 10.4, 16.902], [3.694, 3.378, 22.49], [0.201, 8.633, 22.488], [5.588, 8.645, 14.231], [0.504, 4.307, 15.011], [5.12, 9.778, 12.549], [6.791, 1.765, 12.799], [1.805, 8.79, 13.604], [2.111, 7.822, 16.785], [7.203, 8.355, 12.418], [5.386, 10.367, 16.856], [7.185, 3.873, 17.036], [8.956, 8.818, 13.732]]}, "notes_on_the_results": {"known_limit": "Where our DFT code holds a lanthanide's 4f shell in the core, it uses pslibrary's PAW files with an added f projector. That projector was set by agreement with VASP, so a repeat in VASP isn't wholly independent. "}, "run_times": ["melt and quench of 2 cells with the learned potential PET-MAD, 64 runs (154 atoms): 1,906 to 5,126 s each on 4 vCPUs (AMD EPYC, Intel Xeon).", "r²SCAN relaxation in our DFT code, 128 runs (154 atoms): 114 to 823 s each on 16 vCPUs (AMD EPYC, Intel Xeon).", "HSE06 single point in our DFT code, 4 runs (154 atoms): 477 to 564 s each on 16 vCPUs (AMD EPYC)."]}